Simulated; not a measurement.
{"formula": "NiNb2O6", "space_group": "P4_2/mnm", "property": "phonon spectrum", "method": {"name": "harmonic phonons by finite displacements in r²SCAN+U", "program": "Our DFT code for the forces and phonopy 4.13 for the interpolation, with our own scripts for the force constants and sums", "known_error": "In our tests of r²SCAN, 11 of 136 crystals with a measured structure had an imaginary mode, and in 7 crystals whose lowest mode was at 20i to 73i cm⁻¹, VASP's lay within 9 cm⁻¹ of it."}, "notes": ["The force constants are from frozen waves at 10 distinct wavevectors, on a superlattice that is at least 13 Å across.", "Its magnetic state has less symmetry than its space group, as has any distortion that comes with it, which can split modes, and where it makes two kinds of one named point, the softer is listed.", "The LO–TO splitting is from Born charges and ε∞ found by perturbation theory in our DFT code with PBEsol+U, on the crystal as relaxed in PBEsol+U, with a U of 6.2 eV on Ni, so the longitudinal modes and the highest frequency are less sure than the rest.", "The zone's boundary is listed only where a wave doubles the cell.", "The dispersion's lines are in the reciprocal axes of the conventional cell, and run from Γ up to the wave that doubles the primitive cell. A point with * is interpolated, which is least sure for the lowest branches, and can make a real mode imaginary. At ζ = 0 the longitudinal modes have their shift for that direction. The moments make some equivalent directions unlike. Each line is only one of those, and its indices don't say which.", "A negative frequency is an imaginary one.", "The remaining notes are on the crystal's structure and ground state.", "In our tests on oxides of divalent Mn or Ni, the gap in r²SCAN with a U was mostly too narrow, by up to 1.8 eV.", "r²SCAN+U can choose the wrong magnetic order, or give one to a crystal that really has none."], "caution": "Some of these results are doubtful; see the notes after them.", "structure": {"cell": {"a": 4.733, "c": 9.098}, "sites": [["Ni", "2a", 0, 0, 0], ["Nb", "4e", 0, 0, 0.3315], ["O", "4f", 0.3097, 0.3097, 0], ["O", "8j", 0.2976, 0.2976, 0.3262]], "relaxed_in": "r²SCAN+U (U = 2.4 eV on Ni)", "starting_structure": "a calculated one from the Materials Project"}, "values": {"has_imaginary_modes": true, "most_imaginary_frequency_cm-1": -101, "most_imaginary_at": "Γ", "highest_frequency_cm-1": 857, "optical_frequencies_at_gamma_cm-1": [-101, -101, 131, 147, 147, 147, 185, 185, 189, 189, 207, 208, 226, 226, 229, 251, 251, 261, 263, 275, 278, 278, 308, 308, 319, 326, 384, 398, 398, 409, 416, 416, 417, 434, 434, 467, 498, 498, 516, 516, 521, 534, 537, 537, 563, 583, 671, 683, 688, 826, 857], "frequencies_at_zone_boundary_cm-1": {"Z": [-100, -100, 60, 60, 88, 88, 145, 145, 152, 152, 179, 179, 206, 206, 207, 207, 233, 233, 261, 261, 271, 271, 280, 280, 306, 306, 323, 323, 405, 405, 411, 411, 417, 417, 437, 437, 440, 440, 470, 470, 524, 524, 533, 533, 533, 533, 573, 573, 674, 674, 703, 703, 850, 850], "M": [-98, -98, 69, 69, 103, 103, 137, 137, 157, 157, 201, 201, 227, 227, 241, 241, 262, 262, 270, 270, 297, 297, 304, 304, 315, 315, 320, 320, 331, 331, 334, 334, 367, 367, 435, 435, 439, 439, 459, 459, 469, 469, 519, 519, 525, 525, 546, 546, 666, 666, 785, 785, 803, 803], "A": [-90, -90, 66, 66, 124, 124, 155, 155, 182, 182, 201, 201, 202, 202, 206, 206, 242, 242, 250, 250, 294, 294, 317, 317, 322, 322, 326, 326, 350, 350, 362, 362, 380, 380, 420, 420, 436, 436, 473, 473, 475, 475, 475, 475, 541, 541, 545, 545, 666, 666, 790, 790, 799, 799], "X": [-75, -75, 119, 119, 146, 146, 148, 148, 152, 152, 165, 165, 210, 210, 223, 223, 250, 250, 256, 256, 282, 282, 294, 294, 297, 297, 326, 326, 380, 380, 380, 380, 404, 404, 411, 411, 419, 419, 479, 479, 499, 499, 534, 534, 540, 540, 618, 618, 642, 642, 777, 777, 816, 816], "R": [-62, -62, 100, 100, 137, 137, 152, 152, 154, 154, 191, 191, 206, 206, 234, 234, 234, 234, 242, 242, 252, 252, 288, 288, 323, 323, 330, 330, 380, 380, 387, 387, 410, 410, 414, 414, 420, 420, 484, 484, 491, 491, 527, 527, 542, 542, 617, 617, 642, 642, 790, 790, 802, 802]}, "dispersion_cm-1": {"(ζ, 0, 0)": {"ζ = 0": [-101, -101, 0, 0, 0, 131, 147, 147, 150, 185, 189, 189, 207, 208, 210, 226, 229, 251, 251, 261, 263, 275, 277, 278, 308, 308, 319, 326, 353, 384, 398, 398, 409, 416, 416, 417, 434, 454, 467, 498, 516, 516, 521, 534, 536, 537, 563, 583, 671, 683, 688, 773, 826, 857], "ζ = 1/4*": [-78, -77, 57, 96, 115, 138, 139, 147, 156, 176, 178, 179, 189, 211, 219, 219, 237, 250, 257, 260, 268, 280, 289, 291, 298, 312, 315, 324, 368, 371, 395, 401, 406, 412, 413, 422, 423, 430, 472, 491, 493, 515, 520, 523, 539, 556, 583, 595, 659, 674, 720, 784, 815, 845], "ζ = 1/2": [-75, -75, 119, 119, 146, 146, 148, 148, 152, 152, 165, 165, 210, 210, 223, 223, 250, 250, 256, 256, 282, 282, 294, 294, 297, 297, 326, 326, 380, 380, 380, 380, 404, 404, 411, 411, 419, 419, 479, 479, 499, 499, 534, 534, 540, 540, 618, 618, 642, 642, 777, 777, 816, 816]}, "(ζ, ζ, 0)": {"ζ = 0": [-101, -101, 0, 0, 0, 131, 147, 147, 150, 185, 189, 189, 207, 208, 210, 226, 229, 251, 251, 261, 263, 275, 277, 278, 308, 308, 319, 326, 353, 384, 398, 398, 409, 416, 416, 417, 434, 454, 467, 498, 516, 516, 521, 534, 536, 537, 563, 583, 671, 683, 688, 773, 826, 857], "ζ = 1/4": [-99, -76, 57, 78, 134, 135, 143, 149, 162, 174, 177, 178, 208, 214, 224, 233, 234, 240, 264, 275, 275, 280, 281, 291, 306, 307, 316, 324, 357, 358, 386, 388, 390, 408, 411, 419, 429, 440, 451, 481, 507, 512, 516, 517, 541, 546, 550, 610, 639, 675, 747, 797, 805, 830], "ζ = 1/2": [-98, -98, 69, 69, 103, 103, 137, 137, 157, 157, 201, 201, 227, 227, 241, 241, 262, 262, 270, 270, 297, 297, 304, 304, 315, 315, 320, 320, 331, 331, 334, 334, 367, 367, 435, 435, 439, 439, 459, 459, 469, 469, 519, 519, 525, 525, 546, 546, 666, 666, 785, 785, 803, 803]}, "(0, 0, ζ)": {"ζ = 0": [-101, -101, 0, 0, 0, 131, 147, 147, 147, 185, 185, 189, 189, 207, 208, 226, 226, 251, 251, 261, 261, 275, 278, 278, 308, 308, 319, 326, 384, 398, 398, 409, 416, 416, 417, 434, 434, 467, 498, 498, 510, 516, 516, 534, 537, 537, 563, 583, 671, 683, 688, 694, 839, 857], "ζ = 1/4*": [-101, -100, 35, 35, 77, 120, 120, 136, 160, 176, 177, 177, 209, 209, 218, 225, 225, 242, 243, 256, 256, 275, 275, 305, 307, 307, 311, 324, 392, 404, 404, 414, 416, 416, 418, 436, 436, 458, 484, 484, 516, 525, 525, 530, 536, 536, 566, 580, 672, 677, 697, 698, 843, 855], "ζ = 1/2": [-100, -100, 60, 60, 88, 88, 145, 145, 152, 152, 179, 179, 206, 206, 207, 207, 233, 233, 261, 261, 271, 271, 280, 280, 306, 306, 323, 323, 405, 405, 411, 411, 417, 417, 437, 437, 440, 440, 470, 470, 524, 524, 533, 533, 533, 533, 573, 573, 674, 674, 703, 703, 850, 850]}}, "density_of_states": {"bin_width_cm-1": 50, "percent_of_modes": [0, 2, 7, 9, 11, 10, 8, 7, 10, 7, 8, 3, 2, 3, 1, 3, 3, 0], "percent_imaginary": 3.7}, "mean_frequency_cm-1": null, "zero_point_energy_meV_per_atom": null, "vibrational_entropy_J_per_K_mol_atoms": null, "isochoric_heat_capacity_J_per_K_mol_atoms": null}, "measured": ["Measured on NiNb2O6 (columbite, orthorhombic, Pbcn): highest zone-centre phonon 882 cm⁻¹ (powder, 300 K, micro-Raman)."], "ground_state": {"method": "r²SCAN+U", "program": "our DFT code", "energy_above_hull_meV_per_atom": 30, "magnetic_order": "antiferromagnetic"}, "notes_on_the_results": {"notes": ["There are imaginary modes at 10 of the 10 wavevectors that were calculated. The lowest calculated mode is 101i cm⁻¹ at Γ. It has 98% of its kinetic energy on Nb, and moves the atoms mostly perpendicular to c. Nb moves furthest. So the crystal would distort at 0 K, unless zero-point motion prevents it. Heat can make such a structure stable, which harmonic phonons can't show.", "The optical frequencies at Γ are without the shift of the longitudinal modes, which takes none above the highest.", "The sums over the modes don't count as values, since they need every mode to be real. With every imaginary mode, which is 3.7% of all, taken as a real one of the same size, the sums over the zone give a mean frequency of 362 cm⁻¹, a zero-point energy of 67.3 meV per atom, and at 298 K an entropy of 18.7 and a heat capacity of 19.0 J/(K·mol of atoms). The lowest gap in the spectrum runs from 618 to 639 cm⁻¹.", "The forces are those of its calculated antiferromagnetic order at 0 K.", "The remaining notes are on the crystal's structure and ground state.", "The crystal lies 30 meV per atom above another structure of this formula, a measured one (COD 2002316) in space group Pbcn."]}, "run_times": {"this_property": ["Our DFT code, r²SCAN+U single point, 132 runs (spin-polarised): from 32 s (36 atoms, 32 k-points) to 2.8 min (72 atoms, 16 k-points) on 16 vCPUs (AMD EPYC), summing to 2.9 h.", "Our DFT code, r²SCAN+U single point, 57 runs (144 atoms, spin-polarised): from 2.4 min (2×2×2 k-mesh) to 4.3 min (8 k-points) on 16 vCPUs, summing to 3.1 h.", "Our DFT code, PBEsol+U single point (36 atoms, 24 k-points, spin-polarised): 47 s on 4 vCPUs (AMD EPYC).", "Our DFT code, PBEsol+U single point (36 atoms, 90 k-points, spin-polarised): 30 s on 16 vCPUs (AMD EPYC).", "Our DFT code, PBEsol+U relaxation (36 atoms, 24 k-points, spin-polarised, 5 steps): 18 s on 16 vCPUs (AMD EPYC).", "Our DFT code, PBEsol+U single point with band energies, 2 runs (36 atoms, 90 k-points, spin-polarised): 28 s (bands at 8 k-points) and 67 s (bands at 55 k-points) on 16 vCPUs (AMD EPYC).", "Our DFT code, PBEsol+U DFPT permittivity and Born charges with their ground state (36 atoms, 32 k-points, 32-point k-mesh for the field's response in a reduced basis, spin-polarised): 9.1 min on 16 vCPUs (AMD EPYC).", "phonopy, phonon spectrum and thermal properties from given force constants (18 atoms): 9 s on 4 vCPUs (Intel Xeon).", "phonopy, phonon density of states from given force constants (18 atoms): 3 s on 4 vCPUs (Intel Xeon).", "phonopy, phonon dispersion from given force constants (18 atoms): 2 s on 4 vCPUs (Intel Xeon).", "Together these used 99 vCPU-hours."]}}